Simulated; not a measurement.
{"formula": "Li4CrSbO6", "space_group": "C2", "property": "magnetic ground state among collinear orders", "method": {"name": "r²SCAN+U (U = 1 eV on Cr)", "program": "dft", "known_error": "On oxides and halides with a U in our tests, it told rightly whether a magnet has a net moment or is an antiferromagnet in 158 of 184, missed measured ordered moments by 0.3 μB on average, and gave an order to 10 of 11 that really have none. Its competing phases and elements may have used any of our builds. Put on one zero, their energies agreed within 0.13 meV per atom in nine of ten, but about one magnetic run in fifty ended in another state."}, "notes": ["The moments are spins alone, and a site's is that within a sphere whose radius is about 0.4 of its atom's shortest bond.", "The values with spin–orbit coupling rest on a further run, with no atom moved and the spins started along c. All the others leave it out.", "In our tests on oxides, the gap in r²SCAN with a U missed measured ones by 0.5 eV on average, and was about as often too wide as too narrow."], "caution": "Some of these results are doubtful; see the notes after them.", "structure": {"cell": {"a": 5.131, "b": 8.875, "c": 5.121, "beta": 109.59}, "sites": [["Li", "2a", 0, 0, 0], ["Li", "2a", 0, 0.3186, 0], ["Li", "2a", 0, 0.6728, 0], ["Li", "2b", 0, 0.1613, 0.5], ["Cr", "2b", 0, 0.8293, 0.5], ["Sb", "2b", 0, 0.4952, 0.5], ["O", "4c", 0.2235, 0.661, 0.7329], ["O", "4c", 0.2455, 0.4857, 0.272], ["O", "4c", 0.2475, 0.8391, 0.2695]], "relaxed_in": "r²SCAN+U (U = 1 eV on Cr)", "starting_structure": "a calculated one from the Open Quantum Materials Database"}, "values": {"magnetic_order": "antiferromagnetic", "kind_of_order_is_decided_in_this_method": true, "net_moment_μB_per_formula_unit": 0.0, "site_moments_μB": {"Cr": [2.44, -2.44]}, "with_spin_orbit": {"sizes_of_spin_moments_μB": {"Cr": 2.44}}, "without_it_on_the_same_k_points": {"sizes_of_spin_moments_μB": {"Cr": 2.44}}, "list_of_orders": [{"order": "the ground state's order (spins opposed in half of the Cr–Cr pairs at 5.13 Å and all at 5.91 Å)", "energy_meV_per_magnetic_atom": -3.9}, {"order": "spins opposed in 3/4 of the Cr–Cr pairs at 5.13 Å and none at 5.91 Å", "energy_meV_per_magnetic_atom": -3.8}, {"order": "spins opposed in 3/4 of the Cr–Cr pairs at 5.13 Å and all at 5.91 Å", "energy_meV_per_magnetic_atom": -3.8}, {"order": "spins opposed in half of the Cr–Cr pairs at 5.13 Å and none at 5.91 Å", "energy_meV_per_magnetic_atom": -3.5}, {"order": "parallel spins", "energy_meV_per_magnetic_atom": 0}]}, "ground_state": {"method": "r²SCAN+U", "program": "dft", "energy_above_hull_meV_per_atom": 0}, "notes_on_the_results": {"notes": ["By their coarse meshes of k-points, the list's energies can be several meV off.", "Spins are opposed in half of the Cr–Cr pairs at 5.13 Å and in all at 5.91 Å. The spins form alternating (110) layers, 4.2 Å apart.", "This is the lowest state found from seven collinear starts. The list's distances and energies, per Cr, are from rougher runs with fewer k-points, on the structure relaxed from parallel spins. With the full k-points, and relaxed only where that promised a gain, this state lies 3.9 meV per Cr below parallel spins. Relaxing this order promised next to no gain, so its structure is the one to which the parallel start relaxed. The list leaves out further states, from −0.2 up."]}}